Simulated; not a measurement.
{"formula": "Na4NpO4(OH)3·2H2O", "space_group": "P-1", "property": "elastic stiffness", "method": {"name": "r²SCAN, from the stresses under strains of about 1% with the atoms relaxed, at 0 K", "program": "dft", "known_error": "In our tests of r²SCAN on semiconductors and insulators without moments, the bulk modulus was typically 6% from the measured one (167 crystals), and the shear modulus 4%, mostly too high (57)."}, "notes": ["The constants are the independent ones, in Voigt's notation, with x along a and y in the plane of a and b.", "The first three moduli are a polycrystal's, as Hill's means of Reuss's and Voigt's bounds, and they give the sound speeds and the Debye temperature. The hydrostatic bulk modulus is a single crystal's, in the limit of zero pressure. The minimum conductivity is Cahill's estimate of what vibrations alone would carry in the same solid fully disordered, at high temperature, and isn't the crystal's.", "An elastically stable crystal can still have unstable vibrations.", "The values leave out spin–orbit coupling.", "The remaining notes are on the crystal's structure and ground state.", "Where empty 5f levels set the gap, that in r²SCAN can be far narrower than a hybrid functional's, and we haven't tested it against measurement.", "With spin–orbit coupling a gap in r²SCAN is usually too narrow, so it needn't be nearer the real one than the gap without."], "structure": {"cell": {"a": 5.928, "b": 8.036, "c": 10.856, "alpha": 104.14, "beta": 101.1, "gamma": 106.84}, "sites": [["Na", "2i", 0.0256, 0.2208, 0.0933], ["Na", "2i", 0.1124, 0.3536, 0.4235], ["Na", "2i", 0.2895, 0.0331, 0.5843], ["Na", "2i", 0.4461, 0.1589, 0.9243], ["Np", "2i", 0.1353, 0.9136, 0.2485], ["O", "2i", 0.0178, 0.1984, 0.5958], ["O", "2i", 0.0779, 0.9469, 0.7473], ["O", "2i", 0.1112, 0.2741, 0.8964], ["O", "2i", 0.25, 0.5791, 0.6367], ["O", "2i", 0.2561, 0.6343, 0.8827], ["O", "2i", 0.2905, 0.0361, 0.0924], ["O", "2i", 0.3181, 0.4511, 0.2787], ["O", "2i", 0.3533, 0.7806, 0.24], ["O", "2i", 0.3794, 0.1035, 0.3929], ["H", "2i", 0.093, 0.331, 0.629], ["H", "2i", 0.2087, 0.5119, 0.8916], ["H", "2i", 0.2528, 0.6142, 0.7858], ["H", "2i", 0.3517, 0.6859, 0.6213], ["H", "2i", 0.3308, 0.5694, 0.266], ["H", "2i", 0.428, 0.1472, 0.1441], ["H", "2i", 0.4904, 0.4546, 0.3095]], "relaxed_in": "r²SCAN", "starting_structure": "a measured one from the Crystallography Open Database"}, "values": {"bulk_modulus_GPa": 36.2, "shear_modulus_GPa": 15.7, "young_modulus_GPa": 41.1, "poisson_ratio": 0.31, "elastically_stable": true, "elastic_constants_GPa": {"C11": 63.5, "C12": 19.8, "C13": 27.3, "C22": 57.0, "C23": 22.3, "C33": 71.7, "C44": 13.3, "C55": 21.5, "C66": 8.9, "C14": -2.3, "C15": 2.9, "C16": -0.2, "C24": -1.0, "C25": -0.3, "C26": -0.6, "C34": -4.7, "C35": -2.1, "C36": 1.7, "C45": 0.4, "C46": 0.2, "C56": -3.2}, "density_g_per_cm3": 3.46, "hydrostatic_bulk_modulus_GPa": 35.7, "bulk_modulus_bounds_GPa": [35.7, 36.8], "shear_modulus_bounds_GPa": [14.4, 16.9], "universal_anisotropy_index": 0.91, "bulk_over_shear_modulus": 2.31, "young_moduli_along_x_y_z_GPa": [49.9, 47.5, 54.5], "linear_compressibilities_along_x_y_z_per_TPa": [9.27, 11.6, 7.14], "longitudinal_sound_speed_km_per_s": 4.06, "transverse_sound_speed_km_per_s": 2.13, "mean_sound_speed_km_per_s": 2.38, "debye_temperature_K": 319, "minimum_lattice_thermal_conductivity_W_per_m_K": 0.94}, "ground_state": {"method": "r²SCAN", "program": "dft", "energy_above_hull_meV_per_atom": 1, "magnetic_order": "none"}, "run_times": {"this_property": ["r²SCAN relaxation in a fixed cell for the elastic constants, 13 runs (42 atoms, 48 k-points): from 53 s (3 steps) to 2.4 min (9 steps) on 16 vCPUs (AMD EPYC), summing to 26 min."]}}